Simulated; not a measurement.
{"formula": "La3Au3Sb4", "space_group": "I-43d", "property": "Mössbauer parameters", "of": {"nucleus": "197Au"}, "method": {"name": "r²SCAN+rVV10", "program": "dft", "known_error": "Those of linear gold(I) were 11 to 38% too small, and those of square-planar gold(III) up to 1.9 mm/s off, most of all where the measured one is near zero."}, "notes": ["Spin–orbit coupling is left out, which can move the gradients at and beside Au and Sb. In our tests it moved some heavy elements' by next to nothing, and Bi's in Bi₂Se₃ by over half.", "The line was fitted to shifts from −1.47 to +2.45 mm/s, so one outside that range may be further off.", "The remaining notes are on the crystal's structure and ground state.", "Without spin–orbit coupling, a narrow gap in r²SCAN+rVV10 of a compound of Sb, Te, Hg or Tl can be too wide as well as too narrow.", "With spin–orbit coupling a gap in r²SCAN+rVV10 is usually too narrow, so it needn't be nearer the real one than the gap without."], "caution": "The crystal's structure or ground state is in some doubt; see the notes after the results.", "structure": {"cell": {"a": 10.158}, "sites": [["La", "12a", 0.375, 0, 0.25], ["Au", "12b", 0.875, 0, 0.25], ["Sb", "16c", 0.0846, 0.0846, 0.0846]], "relaxed_in": "r²SCAN+rVV10", "starting_structure": "a calculated one from the Materials Project"}, "values": {"sites": {"Au": {"isomer_shift_mm_per_s": null, "quadrupole_splitting_mm_per_s": -0.28, "Vzz_1e21_V_per_m2": -2.65, "asymmetry": 0, "Vzz_axis": "along ⟨100⟩"}}}, "ground_state": {"method": "r²SCAN+rVV10", "program": "dft", "energy_above_hull_meV_per_atom": 0, "magnetic_order": "none"}, "notes_on_the_results": {"notes": ["The parameters are for atoms at rest. Velocities are for the γ ray of 77.3 keV. The splitting has the sign of eQVzz, for the ground level's tabulated quadrupole moment Q of +547 mb (Stone, IAEA, INDC(NDS)-0833, 2021).", "At Au the isomer shift comes out as +3.51 mm/s.", "By Löwdin's projections in the DFT code, Au's d orbitals hold 9.57 electrons, and dxy + dx²−y² − (dxz + dyz)/2 − dz² is +0.01, with z along the axis of Vzz. These counts move charge from anions to cations, so they compare only between sites with like neighbours, and to about 0.03 electron. A positive imbalance makes Vzz more positive, but uneven p orbitals, which aren't counted, often outweigh it.", "The isomer shift is against a source in Pt, from the density at the nucleus by a straight line that is fitted to the measured shifts of 12 sites. It misses those by nearly a fifth of their range, so the shift isn't given as a value.", "The remaining notes are on the crystal's structure and ground state.", "The ground state's band edges weren't searched for again with spin–orbit coupling, so its gap with that may be too wide."]}, "run_times": {"this_property": ["r²SCAN+rVV10 single point with electric field gradients (20 atoms, 5×5×5 k-mesh): 38 s on 4 vCPUs (Intel Xeon).", "r²SCAN+rVV10 single point (20 atoms, 5×5×5 k-mesh): 63 s on 4 vCPUs (AMD EPYC).", "Together these used 6.7 vCPU-minutes."]}}